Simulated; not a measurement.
{"formula": "Ag2Cr2GeS6", "space_group": "C2/m", "property": "lattice thermal conductivity", "of": {"temperature_K": 300}, "method": {"name": "the phonons' Boltzmann equation with three-phonon, four-phonon and isotope scattering but none by spins, and wave-like tunnelling between branches, on forces from r²SCAN", "program": "The DFT code, phono3py 4.13 and FourPhonon 1.3, with our own scripts for the force constants", "known_error": "In our test of r²SCAN near 300 K on 7 crystals with such strongly damped phonons, it was typically a factor of 1.4 from the measured value, and mostly too low. None of those was a metal or a magnet, or held hydrogen."}, "notes": ["The crystal is taken as perfectly ordered, and any mixing of its elements on one kind of site, as in a solid solution, would usually lower the conductivity, and greatly if their masses differ widely.", "The conductivity is a mean over directions, for the perfect lattice as it is at 0 K, whether or not that survives to this temperature.", "The force constants were fitted to the forces in 64 randomly displaced supercells, with Born charges found by perturbation theory with PBEsol+U, on the crystal as relaxed in that, with a U of 2.8 eV on Cr.", "The forces are those of the antiferromagnetic state that was calculated, at 0 K. Heat that the spins carry is left out, and so is their scattering of phonons. That scattering would lower the lattice's part, above all where the spins are disordered. In our test at 300 K, MnF₂, MnO and MnTe, and NiO and Fe₂O₃ with a U, came out at 0.7 to 1.4 times their measured conductivities, but Cr₂O₃ at 3.4 times.", "The strongest bonds set the cubic forces' share, which says little of a loosely held atom.", "The carriers' medians are weighted by the heat that each mode carries, and that of the free path needn't be the product of the other two. These medians follow whichever modes still carry the heat, so more scattering can raise them.", "Branches are counted from the lowest at each wavevector.", "The phonons' mesh has 810 wavevectors, and a listed mode's share of the heat is that of all its equivalent wavevectors together. The modes nearest Γ also stand for the longer waves that the mesh misses, so their shares, and those of the lowest frequencies, depend on the mesh. The four-phonon rates are sampled at random, so the lifetime and share of a mode that is scattered mostly that way can be far off.", "Tunnelling between branches is in the conductivity, and is left out of the shares of the heat and of the medians.", "An element's sites are numbered in the order in which the structure lists them.", "The heat capacity and the diffusivity too are the vibrations' alone.", "Wavevectors q are in the reciprocal axes of the conventional cell.", "The remaining notes are on the crystal's structure and ground state.", "r²SCAN can choose the wrong magnetic order, or give one to a crystal that really has none."], "caution": "Some of these results are doubtful; see the notes after them.", "values": {"conductivity_W_per_m_K": 4.7, "conductivity_by_axis_W_per_m_K": {"a": 5.0, "b": 4.2, "c": 4.4}, "principal_conductivities_W_per_m_K": [3.8, 4.2, 6.0], "isotopically_pure_conductivity_W_per_m_K": 4.7, "conductivity_in_100_nm_grains_W_per_m_K": 3.6, "conductivity_by_axis_within_one_100_nm_grain_W_per_m_K": {"a": 4.1, "b": 3.6, "c": 2.9}, "frequency_below_which_heat_is_carried_in_100_nm_grains_cm-1": {"50%": 93, "90%": 180}, "percent_of_heat_by_the_lowest_three_branches_in_100_nm_grains": 9, "lattice_thermal_diffusivity_mm2_per_s": 2.6, "isochoric_heat_capacity_MJ_per_m3_K": 1.78, "heat_carriers": {"median_free_path_nm": 19, "median_speed_km_per_s": 2.9, "median_lifetime_ps": 6.0, "percent_of_heat_capacity_that_carries_half_the_heat": 2.7}, "frequency_below_which_heat_is_carried_cm-1": {"50%": 88, "90%": 171}, "percent_of_heat_by_frequency_cm-1": {"0 to 25": 17, "25 to 50": 5, "50 to 75": 12, "75 to 100": 29, "100 to 125": 13, "125 to 150": 7, "150 to 175": 7, "175 to 200": 4, "200 to 225": 1, "over 225": 4}, "percent_of_heat_by_branch": {"1": 16, "2": 2, "3": 1, "4": 0, "5": 18, "6": 19, "7 to 33": 43}, "modes_that_carry_the_most_heat": [{"branch": 1, "at": "q = (1/9, 0, 0)", "equivalent_wavevectors": 2, "frequency_cm-1": 12, "speed_km_per_s": 5.2, "lifetime_ps": 89, "percent_of_heat": 4.5}, {"branch": 1, "at": "q = (1/9, 1/5, 0)", "equivalent_wavevectors": 4, "frequency_cm-1": 14, "speed_km_per_s": 4.7, "lifetime_ps": 56, "percent_of_heat": 3.9}, {"branch": 1, "at": "q = (1/9, 1/5, −1/9)", "equivalent_wavevectors": 4, "frequency_cm-1": 20, "speed_km_per_s": 5.2, "lifetime_ps": 25, "percent_of_heat": 2.0}, {"branch": 1, "at": "q = (1/9, 0, −1/9)", "equivalent_wavevectors": 2, "frequency_cm-1": 19, "speed_km_per_s": 2.7, "lifetime_ps": 120, "percent_of_heat": 1.5}, {"branch": 2, "at": "q = (1/9, 0, −1/9)", "equivalent_wavevectors": 2, "frequency_cm-1": 19, "speed_km_per_s": 5.7, "lifetime_ps": 24, "percent_of_heat": 1.3}, {"branch": 1, "at": "q = (0, 1/5, 1/9)", "equivalent_wavevectors": 4, "frequency_cm-1": 20, "speed_km_per_s": 2.6, "lifetime_ps": 35, "percent_of_heat": 0.8}, {"branch": 7, "at": "q = (1/9, 2/5, 0)", "equivalent_wavevectors": 4, "frequency_cm-1": 92, "speed_km_per_s": 5.0, "lifetime_ps": 8.5, "percent_of_heat": 0.5}, {"branch": 7, "at": "q = (1/9, 2/5, 1/9)", "equivalent_wavevectors": 4, "frequency_cm-1": 92, "speed_km_per_s": 5.0, "lifetime_ps": 8.6, "percent_of_heat": 0.5}], "heat_capacity_weighted_anharmonic_linewidth_percent_of_frequency": 6.1, "that_linewidth_without_four_phonon_scattering_percent": 0.9, "cubic_forces_at_classical_thermal_displacements_percent_of_harmonic": 17, "four_phonon_percent_of_heat_carrying_phonons_scattering": 18, "tunnelling_percent_of_conductivity": 3}, "structure": {"cell": {"a": 6.087, "b": 10.418, "c": 7.274, "beta": 98.67}, "sites": [["Ag", "4g", 0, 0.1601, 0], ["Cr", "4h", 0, 0.3409, 0.5], ["Ge", "2c", 0, 0, 0.5], ["S", "4i", 0.3583, 0, 0.6863], ["S", "8j", 0.1359, 0.1687, 0.3215]], "relaxed_in": "r²SCAN", "starting_structure": "a calculated one from the Alexandria database"}, "ground_state": {"method": "r²SCAN", "program": "dft", "energy_above_hull_meV_per_atom": 38, "magnetic_order": "antiferromagnetic"}, "notes_on_the_results": {"notes": ["The direction of the lowest principal value lies 33° from c.", "The conductivity would be 65% higher without four-phonon scattering, and unchanged in the relaxation-time approximation. The rise without four-phonon scattering is more than those collisions' share suggests, partly since it rests on modes with little other scattering, which are sampled coarsely.", "Our own correction for the longest sound waves, which phono3py's mesh samples poorly, gives 6% of the conductivity.", "The grains' walls are taken to scatter every phonon. The conductivity in grains includes 0.16 W/(m K) of tunnelling, which was calculated again with the walls' scattering added to the modes' widths. The values by axis within one grain include tunnelling.", "Tunnelling isn't calculated again for the mean values without four-phonon scattering and with one isotope of each element, but is held at 0.16 W/(m K).", "By the fitted force constants, the lowest optical mode at Γ is 24 cm⁻¹, moving the atoms mostly along a, with 99% of its kinetic energy on Ag; and the lowest mode of the waves that double the cell, at q = (0, 0, 1/2), is 10 cm⁻¹, moving the atoms mostly along a, with 49% of its kinetic energy on S (31% on S2 and 18% on S1), 28% on Cr and 20% on Ge. Under 40 cm⁻¹ the fit can be off by tens of cm⁻¹, and can hide a weak instability. A mode can be low because its atoms are heavy, so these shares needn't show which atom is held most loosely.", "At 300 K its phonons are strongly damped. Heat then also shifts their frequencies, which is left out, and can change the value by a third or more.", "In its harmonic spectrum, by frozen waves, a mode at Γ or on the zone's boundary is too soft, beside the calculation's noise, to be sure of its frequency or that it's real.", "The remaining notes are on the crystal's structure and ground state.", "Without a U, the gap in r²SCAN of a compound with moments on an open d shell can be several times too narrow."]}, "run_times": {"this_property": ["Drawing of randomly displaced supercells: 2 s on 4 vCPUs (AMD EPYC).", "r²SCAN single point, 68 runs (spin-polarised): from 19 s (66 atoms, 4 k-points) to 1.9 min (110 atoms, 9 k-points) on 16 vCPUs (AMD EPYC), summing to 49 min.", "PBEsol+U single point (22 atoms, 30 k-points, spin-polarised): 26 s on 4 vCPUs (AMD EPYC).", "PBEsol+U single point (22 atoms, 80 k-points, spin-polarised): 18 s on 16 vCPUs (AMD EPYC).", "PBEsol+U relaxation (22 atoms, 30 k-points, spin-polarised, 8 steps): 21 s on 16 vCPUs (AMD EPYC).", "PBEsol+U single point with band energies, 3 runs (22 atoms, 80 k-points, spin-polarised): from 24 s (bands at 26 k-points) to 41 s (bands at 77 k-points) on 16 vCPUs (AMD EPYC), summing to 1.7 min.", "PBEsol+U DFPT permittivity and Born charges with their ground state (22 atoms, 60 k-points, further k-points of its own for the field's response, spin-polarised): 3.3 min on 16 vCPUs (AMD EPYC).", "phono3py and FourPhonon, phonon Boltzmann transport with three-phonon scattering and randomly sampled four-phonon processes, after a fit of force constants to given forces (11 atoms, 810 three-phonon q-points): 5.0 min on 16 vCPUs (AMD EPYC).", "Together these used 16 vCPU-hours."]}}